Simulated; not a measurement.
{"formula": "K4O(NO2)2", "space_group": "Ccce", "property": "orbital make-up of the electronic states", "method": {"name": "r²SCAN, with Löwdin's projections of the states", "program": "our DFT code", "known_error": "In our tests on 61 crystals, our DFT code and VASP agreed within 0.05 eV on a centre and 1 point on a share nine times in ten, but another choice of orbitals often changes a share by 10 to 60% of itself, and typically moves a centre by 0.1 eV, or by 0.3 for an early metal's d and 0.7 for a metal's p."}, "notes": ["Our DFT code projects the states on free atoms' orbitals, made orthogonal by Löwdin's method, and our own script averages over energy, so counts and shares are approximate.", "A shell's centre is the mean energy of the middle 80% of its filled states, over all its element's atoms, and its marks are the means around their 10% and 90% points. Its count includes its share of the bonds, so a formally empty shell has one too.", "What a shell has below the lowest energy that is counted, as in the 2s bands of N, O and F, is left out, so its count can be short.", "Energies are from the valence-band top, and states are counted down to −12 eV, or −17 for K 3p. A shell may have gaps between its marks, so its centre is a mean and needn't be a level. Weight in a distant band can pull a mark far out, and the centre too.", "The shares of the highest filled and the lowest empty state are means over any states that are degenerate with them. Those within 0.3 eV can differ, since a flatter band nearby can outweigh that state.", "The rest of the states lies in shells that aren't named, such as most elements' outer s, or in no orbital, as between the atoms. Most metals' empty p shells aren't projected on, so their neighbours' counts and shares take in part of that weight."], "caution": "The crystal's structure or ground state is in some doubt; see the notes after the results.", "structure": {"origin_choice": 2, "cell": {"a": 7.29, "b": 15.813, "c": 7.215}, "sites": [["K", "8c", 0.25, 0.75, 0], ["K", "8f", 0, 0.0859, 0.25], ["N", "8f", 0, 0.6298, 0.25], ["O", "4a", 0, 0.25, 0.25], ["O", "16i", 0.1046, 0.0874, 0.6469]], "relaxed_in": "r²SCAN", "starting_structure": "a calculated one from the Materials Project"}, "values": {"filled_shells": {"K 3p": {"electrons_per_atom": 6.0, "centre_eV": -14.19, "lower_mark_eV": -14.7, "upper_mark_eV": -13.4}, "N 2p": {"electrons_per_atom": 2.5, "centre_eV": -8.71, "lower_mark_eV": -9.6, "upper_mark_eV": -3.4}, "O 2p": {"electrons_per_atom": 4.4, "centre_eV": -4.71, "lower_mark_eV": -9.5, "upper_mark_eV": -0.4}}, "shares_within_0.3_eV_of_the_valence_band_top_percent": {"O 2p": 93, "the rest": 7}, "shares_within_0.3_eV_of_the_conduction_band_bottom_percent": {"N 2p": 48, "O 2p": 47, "the rest": 5}, "shares_of_the_highest_filled_state_percent": {"O 2p": 94, "the rest": 6}, "shares_of_the_lowest_empty_state_percent": {"O 2p": 48, "N 2p": 47, "the rest": 5}}, "ground_state": {"method": "r²SCAN", "program": "our DFT code", "energy_above_hull_meV_per_atom": 42, "magnetic_order": "none"}, "notes_on_the_results": {"notes": ["The highest energy at which K 3p holds most of the states is −12.83 eV, and the next band begins 3.10 eV above that.", "The remaining notes are on the crystal's structure and ground state.", "Learned potentials relaxed some other structures of this formula and put them higher, and DFT didn't calculate them, so one may still be lower.", "In r²SCAN, a gap as narrow as this crystal's is often half the real one, or less."]}, "run_times": {"this_property": ["Our DFT code, r²SCAN single point with density of states (22 atoms, 100 k-points, 648-point k-mesh for the density of states): 48 s on 16 vCPUs (Intel Xeon)."]}}